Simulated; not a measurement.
{"formula": "PbICl", "space_group": "Pnma", "property": "dielectric response", "method": {"name": "r²SCAN perturbation theory for the field, and r²SCAN+rVV10 finite displacements for the vibrations, at 0 K", "program": "dft", "known_error": "In our tests of r²SCAN on salts of Pb or Bi, without spin–orbit coupling, the static permittivity was typically 17% from the measured one and up to 68% (12 crystals), and no electronic permittivity under 10 was compared with a measurement."}, "notes": ["The indices and the reflectance, at normal incidence, hold well below the gap and above the vibrations, and the polarisability is by Clausius and Mossotti's relation. A single permittivity is a mean over directions, and the single index and the reflectance follow from the mean electronic permittivity. The principal indices are listed lowest first, and the birefringence is their spread.", "Tensors have x along a and y in the plane of a and b, and a Born tensor is that of the atom at its site's listed position, with a row for each direction of the field.", "The listed frequencies are harmonic, at Γ and transverse, with each degenerate set given once. Stability away from Γ wasn't calculated.", "The remaining notes are on the crystal's structure and ground state.", "Without spin–orbit coupling, the gap in r²SCAN+rVV10 of a halide of Tl or Pb is typically about 10% too narrow.", "With spin–orbit coupling a gap in r²SCAN+rVV10 is usually too narrow, so it needn't be nearer the real one than the gap without."], "caution": "Some of these results are doubtful; see the notes after them.", "values": {"static_permittivity": 68.4, "electronic_permittivity": 6.62, "ionic_permittivity": 61.8, "refractive_index": 2.57, "principal_refractive_indices": [2.514, 2.567, 2.637], "birefringence": 0.123, "reflectance_below_the_gap": 0.194, "electronic_polarisability_Å3_per_formula_unit": 14.1, "static_permittivity_tensor": [[46.7, 0, 0], [0, 110, 0], [0, 0, 48.3]], "electronic_permittivity_tensor": [[6.59, 0, 0], [0, 6.95, 0], [0, 0, 6.32]], "born_charges_e": [{"site": "Pb", "mean": 4.17, "tensor": [[4.14, 0, -0.12], [0, 4.53, 0], [0.04, 0, 3.83]]}, {"site": "I", "mean": -2.03, "tensor": [[-2.07, 0, -0.36], [0, -2.28, 0], [-0.37, 0, -1.72]]}, {"site": "Cl", "mean": -2.14, "tensor": [[-2.07, 0, 0.33], [0, -2.25, 0], [0.46, 0, -2.11]]}], "infrared_active_frequencies_cm-1": [32, 36, 43, 52, 57, 70, 71, 141, 143, 144, 167, 187], "permittivity_that_each_adds": [33.6, 9.87, 10.5, 2.04, 3.37, 0.0, 0.07, 0.55, 0.48, 0.81, 0.28, 0.21], "other_optical_frequencies_cm-1": [14, 17, 29, 31, 56, 62, 63, 68, 69, 73, 81, 84, 85, 98, 138, 149, 160, 175, 177, 179, 183], "highest_polar_longitudinal_frequency_cm-1": 205}, "structure": {"cell": {"a": 8.177, "b": 4.59, "c": 9.634}, "sites": [["Pb", "4c", 0.2069, 0.25, 0.1237], ["I", "4c", 0.4689, 0.25, 0.8304], ["Cl", "4c", 0.3598, 0.25, 0.4405]], "relaxed_in": "r²SCAN+rVV10", "starting_structure": "a calculated one from the Materials Project"}, "ground_state": {"method": "r²SCAN+rVV10", "program": "dft", "energy_above_hull_meV_per_atom": 0, "magnetic_order": "none"}, "notes_on_the_results": {"notes": ["Of the 61.8 that the ions add to the mean permittivity, 33.6 comes from the vibration at 32 cm⁻¹ (kinetic energy 52% I and 43% Pb), 10.5 from that at 43 cm⁻¹ (49% I and 46% Pb) and 9.87 from that at 36 cm⁻¹ (67% Pb and 30% I). The polar vibrations' mean frequency, weighted by what each adds and taken over inverse squares, is 36 cm⁻¹.", "The lowest optical vibration's kinetic energy is 98% Pb, and the highest one's 90% Cl.", "The lowest frequency is too near zero to tell whether the crystal would distort, since for such a vibration a real one under 20 cm⁻¹ can't be told from an imaginary one.", "The structure's symmetry forbids piezoelectricity.", "The remaining notes are on the crystal's structure and ground state.", "Learned potentials relaxed some other structures of this formula and put them higher, and DFT didn't calculate them, so one may still be lower."]}, "run_times": {"this_property": ["r²SCAN+rVV10 finite-difference Γ-point phonons with their ground state (12 atoms, 45 k-points): 70 s on 16 vCPUs (Intel Xeon).", "r²SCAN DFPT permittivity and Born charges with their ground state (12 atoms, 45 k-points, further k-points of its own for the field's response): 21 s on 16 vCPUs (AMD EPYC).", "Together these used 24 vCPU-minutes."]}}